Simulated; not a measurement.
{"material": "amorphous La₇₂Al₁₅Hf₁₃ oxynitride with 41% N", "family": "amorphous high-κ oxides", "design": {"base": "La", "second": "Hf", "second_percent": 13, "third": "Al", "third_percent": 15, "fourth": null, "fourth_percent": 0, "nitrogen": 41}, "nominal_atomic_percent": {"Al": 6.53, "Hf": 5.66, "La": 31.32, "N": 23.16, "O": 33.33}, "method": "One cell of this glass, which learned potentials quenched from the melt and DFT then relaxed. One cell's values scatter about the glass's. Springs kept the hot anions from pairing. So fast a quench leaves more disorder than a real glass has, and the composition may really crystallise or unmix. VASP then calculated the cells in r²SCAN+rVV10 at one k-point, without spin. A cell counts as relaxed if no force is over 0.15 eV/Å. A learned potential proposes how the ions follow a strain or a field, and directions in which it slides are pinned. That can leave one cell's modulus a fifth too high. The moduli are Voigt's averages, an upper bound. Neighbours are counted within 1.32 times the cation's usual distance to its three nearest anions, and their means are over the cations. The mean bond length averages each kind of bond's median. The formation energy is from the elements' crystals and molecules, whose runs had their own cutoff and k-meshes, with no correction. The electrons' responses are plain r²SCAN's. The spectrum is of independent electrons on a finer mesh, with the empty bands raised by HSE06's shift. Tauc's line is fitted where α is 30,000 to 200,000 per cm, and no gap is given where it ends well below the cells' lowest transitions. The index is at 633 nm, from ε∞ in a finite field, with that spectrum's dispersion.", "check_against_measurements": {"summary": "Against measurements on dense films and bulk glasses of oxides and oxynitrides, this method's mean error, and its root-mean-square error in a change, were: density 1% low and 5% (45 cases); Young's modulus 18% low and 21% (29 cases); index 1% high and 3% (34 cases); dielectric constant κ 3% low and 37% (76 cases); Tauc gap 13% low and 23% (31 cases, and 1 with no value). Over amorphous materials of all sorts, they were 1% high and 2% for 50 bond lengths, and 1% high and 13% for 53 coordination numbers. No formation energy or thermal conductivity was compared.", "properties": {"density": {"bar": "met", "least_change_taken_as_resolved": "12%"}, "Young's modulus": {"bar": "missed, with an error in a change of 21% (23% among films), against a bar of 11% and 64% for predicting no change", "least_change_taken_as_resolved": "26%"}, "refractive index": {"bar": "missed, with an error in a change of 4.1% among films, against a bar of 3.5% and 19% for predicting no change", "least_change_taken_as_resolved": "7%"}, "dielectric constant κ": {"bar": "missed, with an error in a change of 37% (45% among films), against a bar of 15% and 90% for predicting no change", "least_change_taken_as_resolved": "57%"}, "Tauc gap": {"bar": "missed, with an error in a change of 23%, against a bar of 9% and 39% for predicting no change", "least_change_taken_as_resolved": "26%"}, "mean bond length": {"bar": "missed, with an error in a change of 2.7% among films, against a bar of 2% and 22% for predicting no change", "least_change_taken_as_resolved": "4%"}, "mean coordination number": {"bar": "missed, with an error in a change of 13% (15% among films), against a bar of 10% and 69% for predicting no change", "least_change_taken_as_resolved": "17%"}}}, "known_limit": "In the comparison with measurements, five of nine films with much La or Zr had a calculated κ of 1.6 to 1.8 times the measured one, though two of LaLuO₃ had a third too little. So a rise in κ that comes from adding either may not be real.", "atoms_in_the_cell": {"Al": 6, "Hf": 6, "La": 31, "N": 23, "O": 33}, "density_g_per_cm3": 6.285, "youngs_modulus_gpa": 79.978, "mean_coordination": 5.465, "mean_bond_length_angstrom": 2.367, "formation_energy_ev_per_atom": -2.685, "static_dielectric_constant": 23.761, "refractive_index": 2.308, "tauc_gap_ev": 3.175, "bulk_modulus_gpa": 71.705, "shear_modulus_gpa": 30.431, "electronic_dielectric_constant": 4.997, "hse06_gap_between_levels_at_gamma_ev": 2.852, "failures": [], "structure_from_the_learned_potential": {"cubic_cell_side_angstrom": 11.914, "positions_angstrom": {"Al": [[3.241, 6.047, 8.441], [5.211, 9.422, 10.063], [10.192, 3.113, 4.57], [7.129, 5.234, 1.747], [9.676, 5.312, 7.305], [2.703, 11.753, 9.395]], "Hf": [[4.053, 3.628, 9.636], [1.523, 11.469, 0.626], [7.511, 2.482, 0.962], [11.033, 11.048, 9.174], [4.329, 6.22, 11.648], [6.68, 9.812, 4.733]], "La": [[6.022, 6.53, 7.246], [4.798, 1.107, 7.105], [4.869, 6.619, 3.842], [10.565, 9.405, 6.202], [4.408, 0.317, 3.507], [7.139, 5.967, 10.479], [1.248, 0.164, 5.873], [7.278, 10.56, 7.85], [1.179, 9.38, 3.76], [10.186, 5.195, 0.888], [9.457, 0.7, 6.188], [11.169, 1.855, 11.642], [7.232, 8.335, 1.169], [10.846, 8.693, 0.611], [3.683, 9.362, 6.581], [7.044, 3.203, 4.954], [3.441, 4.013, 5.635], [4.336, 3.501, 1.954], [1.214, 5.123, 10.711], [1.814, 8.67, 10.53], [3.83, 9.154, 1.378], [7.804, 2.629, 9.009], [0.984, 6.731, 6.588], [8.388, 11.541, 11.378], [0.408, 3.23, 7.173], [10.036, 0.066, 2.813], [9.995, 6.308, 4.2], [0.829, 2.747, 2.915], [4.933, 0.523, 11.478], [10.142, 7.404, 9.337], [1.53, 6.282, 2.415]], "N": [[9.903, 0.596, 9.939], [0.165, 0.711, 1.587], [3.604, 6.641, 6.733], [5.574, 6.141, 1.45], [7.472, 0.994, 7.501], [1.194, 9.549, 1.064], [9.467, 4.081, 5.97], [3.464, 11.483, 1.148], [5.316, 8.245, 11.462], [8.486, 10.385, 5.522], [8.308, 5.61, 8.57], [7.92, 4.398, 0.233], [11.35, 11.549, 7.293], [2.503, 6.908, 0.149], [4.77, 5.789, 9.521], [5.038, 2.114, 5.064], [5.487, 10.884, 5.88], [0.189, 3.866, 0.575], [9.171, 1.373, 0.978], [3.153, 4.957, 3.378], [11.572, 1.948, 4.98], [3.782, 4.108, 11.603], [2.456, 4.314, 8.63]], "O": [[9.073, 10.126, 1.289], [8.687, 7.617, 11.293], [5.64, 3.065, 8.485], [2.854, 11.33, 7.716], [9.523, 9.716, 8.49], [11.244, 5.194, 8.237], [7.035, 1.673, 11.036], [1.162, 11.675, 10.38], [8.219, 6.427, 2.479], [3.043, 7.947, 3.206], [2.899, 1.963, 2.998], [11.005, 7.002, 2.082], [5.792, 5.104, 5.428], [6.831, 3.737, 2.636], [3.628, 10.374, 10.192], [1.25, 9.09, 6.231], [5.492, 8.92, 8.385], [8.927, 1.858, 4.121], [2.398, 2.065, 6.609], [11.31, 10.701, 4.365], [10.589, 4.255, 3.242], [11.357, 6.619, 11.147], [6.381, 10.772, 10.301], [1.123, 4.625, 5.671], [5.959, 9.627, 2.784], [3.579, 1.359, 9.708], [5.813, 1.444, 1.558], [1.845, 7.062, 8.986], [2.796, 10.828, 4.541], [11.493, 9.288, 10.241], [0.213, 7.256, 4.417], [10.089, 6.997, 6.613], [6.125, 8.061, 5.44]]}}, "structure_relaxed_by_dft": {"cubic_cell_side_angstrom": 11.907, "positions_angstrom": {"Al": [[3.206, 6.023, 8.427], [5.218, 9.412, 10.071], [10.187, 3.093, 4.62], [7.096, 5.253, 1.77], [9.682, 5.249, 7.357], [2.735, 11.732, 9.361]], "Hf": [[4.026, 3.595, 9.596], [1.524, 11.475, 0.583], [7.502, 2.502, 0.967], [11.082, 11.054, 9.163], [4.305, 6.196, 11.635], [6.707, 9.779, 4.705]], "La": [[5.978, 6.506, 7.256], [4.851, 1.069, 7.1], [4.855, 6.607, 3.834], [10.599, 9.375, 6.184], [4.444, 0.315, 3.5], [7.116, 5.912, 10.46], [1.271, 0.165, 5.831], [7.311, 10.491, 7.858], [1.178, 9.377, 3.717], [10.16, 5.223, 0.923], [9.446, 0.69, 6.211], [11.176, 1.93, 11.644], [7.228, 8.343, 1.128], [10.845, 8.715, 0.606], [3.703, 9.353, 6.511], [7.042, 3.205, 4.969], [3.433, 3.952, 5.583], [4.321, 3.502, 1.94], [1.151, 5.138, 10.673], [1.842, 8.668, 10.519], [3.825, 9.156, 1.386], [7.801, 2.648, 8.944], [1.009, 6.718, 6.556], [8.41, 11.582, 11.35], [0.404, 3.221, 7.186], [10.075, 0.123, 2.827], [9.954, 6.346, 4.213], [0.844, 2.8, 2.956], [4.948, 0.541, 11.469], [10.126, 7.403, 9.334], [1.51, 6.271, 2.382]], "N": [[9.971, 0.612, 9.939], [0.167, 0.742, 1.541], [3.564, 6.601, 6.705], [5.535, 6.138, 1.451], [7.456, 0.951, 7.532], [1.202, 9.562, 1.056], [9.496, 3.895, 6.14], [3.453, 11.497, 1.137], [5.271, 8.223, 11.461], [8.495, 10.326, 5.566], [8.291, 5.593, 8.574], [7.91, 4.431, 0.272], [11.363, 11.546, 7.264], [2.468, 6.885, 0.142], [4.728, 5.786, 9.5], [5.078, 2.102, 5.089], [5.505, 10.867, 5.812], [0.203, 3.946, 0.64], [9.192, 1.44, 0.96], [3.135, 4.967, 3.335], [11.567, 1.9, 4.914], [3.809, 4.066, 11.577], [2.412, 4.296, 8.619]], "O": [[9.067, 10.146, 1.253], [8.64, 7.605, 11.248], [5.631, 3.111, 8.414], [2.904, 11.307, 7.684], [9.555, 9.714, 8.489], [11.232, 5.151, 8.327], [7.024, 1.721, 11.034], [1.189, 11.638, 10.321], [8.156, 6.466, 2.515], [3.027, 7.926, 3.206], [2.899, 1.996, 3.136], [10.952, 7.043, 2.107], [5.798, 5.104, 5.424], [6.794, 3.755, 2.649], [3.649, 10.369, 10.175], [1.293, 9.096, 6.216], [5.508, 8.903, 8.393], [8.913, 1.863, 4.135], [2.394, 2.061, 6.604], [11.301, 10.676, 4.337], [10.525, 4.294, 3.331], [11.309, 6.633, 11.174], [6.393, 10.748, 10.341], [1.078, 4.598, 5.63], [5.965, 9.649, 2.764], [3.606, 1.359, 9.673], [5.823, 1.437, 1.576], [1.819, 7.057, 8.966], [2.816, 10.81, 4.488], [11.507, 9.285, 10.229], [0.116, 7.34, 4.455], [10.101, 6.924, 6.644], [6.082, 8.058, 5.438]]}}, "run_times": ["melt and quench on the learned potential PET-MAD-S 1.6 (with VASP's single points, to correct its pressure), 6 runs (99 to 101 atoms): 3,905 to 7,721 s each on 4 vCPUs (AMD EPYC, Intel Xeon).", "r²SCAN+rVV10 relaxation in VASP, 6 runs (99 to 101 atoms): 822 to 2,454 s each on 16 vCPUs (AMD EPYC, Intel Xeon).", "r²SCAN response to a field in VASP, 4 runs (99 to 101 atoms): 2,985 to 4,567 s each on 16 vCPUs (AMD EPYC).", "r²SCAN+rVV10 force constants in VASP, 4 runs (99 to 101 atoms): 1,117 to 1,719 s each on 16 vCPUs (AMD EPYC, Intel Xeon).", "r²SCAN+rVV10 elastic constants in VASP, 6 runs (99 to 101 atoms): 1,943 to 7,980 s each on 16 vCPUs (AMD EPYC, Intel Xeon).", "HSE06 levels in VASP, 4 runs (99 to 101 atoms): 352 to 664 s each on 16 vCPUs (AMD EPYC).", "r²SCAN optical spectrum in VASP, 4 runs (99 to 101 atoms): 1,613 to 1,920 s each on 16 vCPUs (AMD EPYC, Intel Xeon).", "r²SCAN response to a field in VASP (again, by damped steps, as the Born charges had missed their sum rule) (101 atoms): 4,726 s on 16 vCPUs (AMD EPYC)."]}